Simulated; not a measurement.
{"formula": "Ti4RhIr", "space_group": "P4/mmm", "property": "relaxed structure and formation energy", "method": {"name": "r²SCAN", "program": "dft", "known_error": "On alloys and other crystals with few anions or none in our tests, it missed measured formation enthalpies by 0.05 eV per atom and volumes by 1.5% on average. Its competing phases and elements may have used one too. Put on one zero, their energies agreed within 0.13 meV per atom in nine of ten, but about one magnetic run in fifty ended in another state."}, "notes": ["A learned potential took the relaxation's first steps, and DFT finished it. No distortion of lower symmetry was looked for, except any that an order of spins or orbitals brings, so the crystal may be unstable against one.", "The values with spin–orbit coupling rest on a further run, with no atom moved. All the others leave it out.", "The hull is built from a list of measured and predicted phases of these elements, in the same method. Most of those were relaxed by a learned potential and then loosely by DFT, which in a few left the potential's cell as it was.", "In our tests the cohesive energies of 22 transition metals missed by 0.4 eV per atom on average, and a compound carries its elements' errors in proportion.", "The states at the Fermi level are averaged over about 0.1 eV.", "A label such as Ti1 counts that element's sites, in the structure's order.", "The formation energy is relative to ω-Ti (lower in r²SCAN than its usual form), fcc Rh and fcc Ir."], "structure": {"cell": {"a": 3.054, "c": 9.792}, "sites": [["Ti", "2g", 0, 0, 0.3378], ["Ti", "2h", 0.5, 0.5, 0.1615], ["Rh", "1a", 0, 0, 0], ["Ir", "1d", 0.5, 0.5, 0.5]], "relaxed_in": "r²SCAN", "before_relaxation": {"source": "a calculated one from the Open Quantum Materials Database", "space_group": "P4/mmm", "cell": {"a": 3.065, "c": 9.772}, "sites": [["Ti", "2g", 0, 0, 0.3371], ["Ti", "2h", 0.5, 0.5, 0.1628], ["Rh", "1a", 0, 0, 0], ["Ir", "1d", 0.5, 0.5, 0.5]]}}, "values": {"formation_energy_eV_per_atom": -0.724, "energy_above_hull_meV_per_atom": 0, "cohesive_energy_eV_per_atom": 5.94, "band_gap_eV": 0.0, "states_at_fermi_level_per_eV_per_atom": 0.38, "unenhanced_sommerfeld_coefficient_mJ_per_K2_per_mol_of_atoms": 0.89, "density_g_per_cm3": 8.85, "volume_Å3_per_atom": 15.22, "magnetic_order": "none", "formation_energy_with_spin_orbit_eV_per_atom": -0.721, "band_gap_with_spin_orbit_eV": 0.0, "states_at_fermi_level_with_spin_orbit_per_eV_per_atom": 0.38, "dimensions_of_bonding": 3, "is_polar": false, "nearest_neighbours_Å": {"Ti–Ir": 2.68, "Ti–Rh": 2.68}, "neighbours": {"Ti1": "4 Ir at 2.68 Å, 9 Ti (4 at 2.76, 4 at 3.05 and 1 at 3.18 Å) and 1 Rh at 3.31 Å", "Ti2": "4 Rh at 2.68 Å and 9 Ti (4 at 2.76, 4 at 3.05 and 1 at 3.16 Å)", "Rh": "10 Ti (8 at 2.68 and 2 at 3.31 Å) and 4 Rh at 3.05 Å", "Ir": "8 Ti at 2.68 Å and 4 Ir at 3.05 Å"}, "lowest_mixture_of_other_formulas": [{"formula": "Ti2Ir", "space_group": "I4/mmm", "share_of_atoms": 0.5, "formation_energy_eV_per_atom": -0.781, "structure_is_by_analogy": true}, {"formula": "Ti2Rh", "space_group": "I4/mmm", "share_of_atoms": 0.5, "formation_energy_eV_per_atom": -0.667, "structure_is_from": "the Materials Project"}], "energy_above_that_mixture_meV_per_atom": 0}, "notes_on_the_results": {"notes": ["Another structure of this formula, one from Alexandria in space group C2/m, lies 2 meV per atom below the crystal, which counts as a tie, and has nearly the same volume.", "The relaxed crystal is itself among the listed phases, one from OQMD.", "No lower state came from starting with parallel spins."]}, "run_times": {"relaxation_and_ground_state": ["The learned potential PET-MAD, first guess at the structure, which DFT may not use (6 atoms): 12 s on 4 vCPUs (AMD EPYC).", "r²SCAN single point, 5 runs (6 atoms): from 9 s (384 k-points, light settings) to 14 s (384 k-points, spin-polarised, light settings) on 4 vCPUs (AMD EPYC), summing to 60 s.", "r²SCAN relaxation (6 atoms, 392 k-points, 6 steps): 16 s on 4 vCPUs (AMD EPYC).", "r²SCAN relaxation (6 atoms, 972 k-points, 6 steps): 10 s on 16 vCPUs (AMD EPYC).", "r²SCAN single point with band energies (6 atoms, 486 k-points, bands at 234 k-points): 18 s on 4 vCPUs (AMD EPYC).", "r²SCAN single point with density of states (6 atoms, 200 k-points, 1,600-point k-mesh for the density of states): 11 s on 4 vCPUs (AMD EPYC).", "r²SCAN+SOC single point with density of states (6 atoms, 200 k-points, 1,600-point k-mesh for the density of states): 12 s on 16 vCPUs (AMD EPYC).", "Together these used 14 vCPU-minutes."]}}